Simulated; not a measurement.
{"subject": "Diffusion of S along the Σ7 (321)[-111] symmetric tilt boundary of Mo (bcc)", "series": ["Solutes and the host's own atoms diffusing along the Σ7 (321)[-111] symmetric tilt boundary of Mo (bcc), in which the moving element changes", "Diffusion of S along grain boundaries of Mo (bcc), in which the boundary changes", "Diffusion of S along the Σ7 (321)[-111] symmetric tilt boundary of metals, in which the host changes"], "method": "Plane-wave PAW r²SCAN, at a cutoff of 450 eV, with no spin–orbit coupling, zero-point energy, tunnelling or entropy. The periodic cell has 150 sites and one defect, 9.3 Å from its images. Its size is fixed, as are the atoms at its second boundary, 12.9 Å away. The perfect crystal's cell has 128 sites, and meshes that are about as dense. A learned potential proposed the defect's forms and the hops between them, some of several atoms at once, within about 4.5 Å of the boundary. An optimiser of ours then relaxed on r²SCAN's forces the forms that might be lowest, and the forms and saddles of the lowest routes, aiming at 0.03 eV/Å, on 4 k-points and with a Gaussian smearing of 0.25 eV. Those runs had no spin. It passed by those of the host's hops that the potential, corrected by the case's DFT results, put about 0.3 eV or more under their route's top. Hops in which atoms pass from site to site in a ring round the cell were left out. Each relaxed hop was traced from end to end, in steps that move no atom by more than about 1 Å, so a short one may have no points but its ends and its top. No frequencies were calculated. Each energy is a single point on 26 k-points, with a search for lower electronic states, extrapolated from a smearing of 0.15 eV. There the program solves a few k-points and interpolates to the rest, and the search's trials take a coarser mesh. The other methods are such single points on r²SCAN's deciding structures, on 26 k-points, scaled to their own volume of Mo: PBEsol (300 eV, lengths × 0.9932) and RPBE (300 eV, lengths × 1.008). Lengths, charges and moments are r²SCAN's. A route is a chain of hops that carries S on without end, at least partly along the named direction, and its migration barrier is its highest point over that defect's lowest form. A guest and its vacancy or extra atom travel together, within about half the cell's width, so routes on which they part are left out. Each activation energy counts from the lowest state in its own cell, so where the boundary binds the mover it can have a higher one than the crystal and still carry more. An activation energy adds the cost of forming that defect from the lowest state of S in the same cell, with the host's atoms taken from or given to the perfect crystal.", "known_errors": "In random cases without a gap, a second search, twice as hard and on another potential, changed the easiest direction's value by 0.03 eV on average (2% of the mean value), and by over 0.1 eV in 4 of 32, and the other direction's by 0.02 eV on average (1% of the mean value), and by over 0.1 eV in 3 of 32. In tests, mostly of metals' grain boundaries, a new search in a cell of about twice the area changed the easiest direction's value by 0.15 eV on average (8% of the mean value), and by over 0.1 eV in 7 of 12, and the other direction's by 0.13 eV on average (6% of the mean value), and by over 0.1 eV in 3 of 11. One ordered boundary or interface at 0 K isn't a real one, which is more disordered and has many routes.", "lab_check": "This sort missed its lab check, of activation energies in metals. Differences between guests in one metal were off by 0.41 eV, or 148% of their measured size. Differences between metals' self-diffusion were off by 0.50 eV, or 54% of their measured size. Most guests' measurements are of the triple product, which includes segregation, and were compared with the route's top over the guest in the perfect crystal. The median of three of our higher-energy boundaries stood for a polycrystal. Each was taken in its easiest direction, though a real polycrystal needs the harder ones too.", "clean_boundary": {"method": "r²SCAN", "crystal": "bcc", "sigma": 7, "disorientation_deg": 38.21, "energy_J_m2": 1.988, "excess_volume_A": 0.24, "work_of_separation_J_m2": 4.53, "roomiest_hole_radius_A": 2.08, "roomiest_hole_radius_in_the_bulk_A": 1.76, "repeat_in_coincidence_cells": 1, "found_by": "A search of 2,444 trials on interatomic potentials, ranked by the learned PET-MAD, varied the grains' slide, the boundary's number of atoms and its repeat, at the crystal's composition. r²SCAN relaxed the lowest candidates, and this is the lowest of those that ended soundly, or the simplest that ties with it."}, "doubts": ["Some of these results are doubtful; see the notes after them."], "in_the_perfect_crystal": [{"defect": "S on a site", "searched": {"PET-MAD": {"starts": 5, "forms": 1}, "r²SCAN": {"forms": 1}}, "forms": [{"form": "A", "S": {"neighbours_A": {"Mo": [2.55, 2.57, 2.59, 2.61, 2.82, 2.85, 2.87, 2.9, 2.97, 3.16, 3.17]}, "next_atom_beyond_those_A": 3.2, "Voronoi_volume_A3": 15.5, "from_the_nearest_Mo_site_A": 0.23, "Bader_charge_e": -1.05}, "over_the_lowest_form_eV": {"r²SCAN": 0.0}}], "lowest_form_over_the_lowest_state_of_S_here_eV": {"r²SCAN": 0.0, "PBEsol": 0.0, "RPBE": 0.0}}, {"defect": "S in place of Mo, with one Mo vacancy", "not_calculated": "The learned potential put this defect's forms, and any routes that it found, over 1 eV above another's."}, {"defect": "S as an interstitial, or on a site beside an interstitial Mo atom", "searched": {"PET-MAD": {"starts": 35, "forms": 1, "paths": 18}, "r²SCAN": {"forms": 1, "paths": 1}}, "forms": [{"form": "A", "S": {"neighbours_A": {"Mo": [2.14, 2.14, 2.3, 2.3, 2.3, 2.3]}, "next_atom_beyond_those_A": 3.56, "Voronoi_volume_A3": 11.3, "from_the_nearest_Mo_site_A": 1.57, "Bader_charge_e": -1.26}, "over_the_lowest_form_eV": {"r²SCAN": 0.0}}], "lowest_form_over_the_lowest_state_of_S_here_eV": {"r²SCAN": 2.59, "PBEsol": 2.84, "RPBE": 2.5}, "main_hops": [{"hop": 1, "between_forms": ["A", "A"], "atoms_that_move_A": [["S", 1.58]], "S_at_the_top": {"neighbours_A": {"Mo": [2.15, 2.15, 2.18, 2.23]}, "next_atom_beyond_those_A": 2.58, "Voronoi_volume_A3": 12.0, "Bader_charge_e": -1.17}, "top_over_its_two_ends_eV": {"r²SCAN": [0.31, 0.31]}, "top_over_the_lowest_form_eV": {"r²SCAN": 0.31}}], "lowest_route_in_any_direction": {"hops_in_a_repeat": 2, "repeat_A": 3.15, "highest_hop": 1, "migration_barrier_eV": {"r²SCAN": 0.31, "PBEsol": 0.27, "RPBE": 0.25}}}], "at_the_boundary": [{"defect": "S on a site", "searched": {"PET-MAD": {"starts": 26, "forms": 10}, "r²SCAN": {"forms": 1}}, "forms": [{"form": "A", "S": {"height_A": 0.6, "neighbours_A": {"Mo": [2.41, 2.47, 2.5, 2.51, 2.54, 2.67, 2.84, 2.9, 2.92]}, "next_atom_beyond_those_A": 3.18, "Voronoi_volume_A3": 14.2, "from_the_nearest_Mo_site_A": 0.21, "Bader_charge_e": -1.17}, "over_the_lowest_form_eV": {"r²SCAN": 0.0}}]}, {"defect": "S in place of Mo, with one Mo vacancy", "searched": {"PET-MAD": {"starts": 292, "forms": 305, "paths": 1515}, "r²SCAN": {"forms": 63, "paths": 30, "further_tops_looked_at": 90}}, "forms": [{"form": "A", "S": {"height_A": 0.5, "neighbours_A": {"Mo": [2.38, 2.43, 2.46, 2.47, 2.52, 2.55, 2.98]}, "next_atom_beyond_those_A": 3.54, "Voronoi_volume_A3": 15.7, "from_the_nearest_Mo_site_A": 0.85, "Bader_charge_e": -1.15}, "emptiest_Mo_site_before_it_was_emptied": {"height_A": 0.54, "neighbours_A": {"Mo": [2.5, 2.57, 2.64, 2.73, 2.73, 2.73, 2.77, 2.94, 3.05, 3.05, 3.09, 3.14]}, "next_atom_beyond_those_A": 3.86, "Voronoi_volume_A3": 15.5}, "nearest_atom_to_that_site_now_A": 1.88, "S_to_that_A": 1.88, "over_the_lowest_form_eV": {"r²SCAN": 0.0}}, {"form": "B", "S": {"height_A": 0.74, "neighbours_A": {"Mo": [2.4, 2.42, 2.46, 2.47, 2.48, 2.52]}, "next_atom_beyond_those_A": 3.01, "Voronoi_volume_A3": 15.5, "from_the_nearest_Mo_site_A": 0.84, "Bader_charge_e": -1.16}, "emptiest_Mo_site_before_it_was_emptied": {"height_A": 0.54, "neighbours_A": {"Mo": [2.5, 2.57, 2.64, 2.73, 2.73, 2.73, 2.77, 2.94, 3.05, 3.05, 3.09, 3.14]}, "next_atom_beyond_those_A": 3.86, "Voronoi_volume_A3": 15.5}, "nearest_atom_to_that_site_now_A": 1.93, "S_to_that_A": 1.93, "over_the_lowest_form_eV": {"r²SCAN": 0.03}}, {"form": "C", "S": {"height_A": 1.91, "neighbours_A": {"Mo": [2.35, 2.4, 2.46, 2.48, 2.56, 2.74, 2.79, 2.91]}, "next_atom_beyond_those_A": 3.11, "Voronoi_volume_A3": 14.2, "from_the_nearest_Mo_site_A": 0.34, "Bader_charge_e": -1.21}, "emptiest_Mo_site_before_it_was_emptied": {"height_A": 0.54, "neighbours_A": {"Mo": [2.5, 2.57, 2.64, 2.73, 2.73, 2.73, 2.77, 2.94, 3.05, 3.05, 3.09, 3.14]}, "next_atom_beyond_those_A": 3.86, "Voronoi_volume_A3": 15.5}, "nearest_atom_to_that_site_now_A": 2.11, "S_to_that_A": 3.0, "over_the_lowest_form_eV": {"r²SCAN": 0.54}}, {"form": "D", "S": {"height_A": 0.5, "neighbours_A": {"Mo": [2.44, 2.47, 2.47, 2.48, 2.57]}, "next_atom_beyond_those_A": 3.33, "Voronoi_volume_A3": 18.3, "from_the_nearest_Mo_site_A": 1.48, "Bader_charge_e": -1.03}, "emptiest_Mo_site_before_it_was_emptied": {"height_A": 1.78, "neighbours_A": {"Mo": [2.5, 2.59, 2.65, 2.7, 2.73, 2.73, 2.76, 2.94, 3.05, 3.05, 3.1, 3.24]}, "next_atom_beyond_those_A": 3.7, "Voronoi_volume_A3": 15.7}, "nearest_atom_to_that_site_now_A": 1.59, "S_to_that_A": 1.59, "over_the_lowest_form_eV": {"r²SCAN": 0.82}}, {"form": "E", "S": {"height_A": 0.21, "neighbours_A": {"Mo": [2.48, 2.51, 2.55, 2.56, 2.57, 2.59, 2.67]}, "next_atom_beyond_those_A": 3.49, "Voronoi_volume_A3": 16.9, "from_the_nearest_Mo_site_A": 1.35, "Bader_charge_e": -1.11}, "emptiest_Mo_site_before_it_was_emptied": {"height_A": 1.78, "neighbours_A": {"Mo": [2.5, 2.59, 2.65, 2.7, 2.73, 2.73, 2.76, 2.94, 3.05, 3.05, 3.1, 3.24]}, "next_atom_beyond_those_A": 3.7, "Voronoi_volume_A3": 15.7}, "nearest_atom_to_that_site_now_A": 2.23, "S_to_that_A": 5.36, "over_the_lowest_form_eV": {"r²SCAN": 1.73}}, {"form": "F", "S": {"height_A": 0.21, "neighbours_A": {"Mo": [2.45, 2.52, 2.55, 2.57, 2.57, 2.61, 2.66]}, "next_atom_beyond_those_A": 3.51, "Voronoi_volume_A3": 16.9, "from_the_nearest_Mo_site_A": 1.34, "Bader_charge_e": -1.1}, "emptiest_Mo_site_before_it_was_emptied": {"height_A": 1.78, "neighbours_A": {"Mo": [2.5, 2.59, 2.65, 2.7, 2.73, 2.73, 2.76, 2.94, 3.05, 3.05, 3.1, 3.24]}, "next_atom_beyond_those_A": 3.7, "Voronoi_volume_A3": 15.7}, "nearest_atom_to_that_site_now_A": 2.19, "S_to_that_A": 5.22, "over_the_lowest_form_eV": {"r²SCAN": 1.75}}, {"form": "G", "S": {"height_A": 0.13, "neighbours_A": {"Mo": [2.47, 2.53, 2.55, 2.58, 2.59, 2.62, 2.77]}, "next_atom_beyond_those_A": 3.46, "Voronoi_volume_A3": 17.7, "from_the_nearest_Mo_site_A": 1.29, "Bader_charge_e": -1.1}, "emptiest_Mo_site_before_it_was_emptied": {"height_A": 2.04, "neighbours_A": {"Mo": [2.64, 2.66, 2.7, 2.72, 2.73, 2.73, 2.79, 2.81, 3.05, 3.09, 3.14, 3.18, 3.2]}, "next_atom_beyond_those_A": 3.9, "Voronoi_volume_A3": 15.7}, "nearest_atom_to_that_site_now_A": 2.4, "S_to_that_A": 3.52, "over_the_lowest_form_eV": {"r²SCAN": 2.11}}, {"form": "H", "S": {"height_A": 0.05, "neighbours_A": {"Mo": [2.46, 2.5, 2.52, 2.53, 2.53]}, "next_atom_beyond_those_A": 3.31, "Voronoi_volume_A3": 18.7, "from_the_nearest_Mo_site_A": 1.03, "Bader_charge_e": -1.03}, "emptiest_Mo_site_before_it_was_emptied": {"height_A": 2.04, "neighbours_A": {"Mo": [2.64, 2.66, 2.7, 2.72, 2.73, 2.73, 2.79, 2.81, 3.05, 3.09, 3.14, 3.18, 3.2]}, "next_atom_beyond_those_A": 3.9, "Voronoi_volume_A3": 15.7}, "nearest_atom_to_that_site_now_A": 2.42, "S_to_that_A": 3.29, "over_the_lowest_form_eV": {"r²SCAN": 2.2}}], "main_hops": [{"hop": 1, "between_forms": ["one that isn't listed", "D"], "atoms_that_move_A": [["Mo", 2.28], ["S", 1.57]], "S_at_the_top": {"height_A": 0.56, "neighbours_A": {"Mo": [2.31, 2.34, 2.37, 2.38, 2.46]}, "next_atom_beyond_those_A": 3.06, "Voronoi_volume_A3": 15.1, "Bader_charge_e": -1.13}, "top_over_the_lowest_form_eV": {"r²SCAN": 1.66}}, {"hop": 2, "between_forms": ["D", "C"], "atoms_that_move_A": [["Mo", 2.35], ["S", 1.88]], "S_at_the_top": {"height_A": 2.04, "neighbours_A": {"Mo": [2.33, 2.37, 2.43, 2.44, 2.58, 2.77, 2.83, 2.9]}, "next_atom_beyond_those_A": 3.06, "Voronoi_volume_A3": 13.9, "Bader_charge_e": -1.19}, "top_over_its_two_ends_eV": {"r²SCAN": [0.87, 1.15]}, "top_over_the_lowest_form_eV": {"r²SCAN": 1.69}}, {"hop": 3, "between_forms": ["G", "H"], "atoms_that_move_A": [["S", 1.22]], "S_at_the_top": {"height_A": 0.12, "neighbours_A": {"Mo": [2.44, 2.5, 2.5]}, "next_atom_beyond_those_A": 2.87, "Voronoi_volume_A3": 18.5, "Bader_charge_e": -1.04}, "top_over_its_two_ends_eV": {"r²SCAN": [0.28, 0.2]}, "top_over_the_lowest_form_eV": {"r²SCAN": 2.4}}, {"hop": 4, "between_forms": ["E", "F"], "atoms_that_move_A": [["Mo", 2.57]], "Mo_at_the_top": {"height_A": 1.75, "neighbours_A": {"Mo": [2.38, 2.52, 2.56, 2.67, 2.81, 2.97]}, "next_atom_beyond_those_A": 3.19, "Voronoi_volume_A3": 18.4, "Bader_charge_e": 0.0}, "top_over_its_two_ends_eV": {"r²SCAN": [0.96, 0.94]}, "top_over_the_lowest_form_eV": {"r²SCAN": 2.68}}], "lowest_route_along_[-111]": {"hops_in_a_repeat": 4, "repeat_A": {"[-111]": 2.73, "[1-45]": 0.0}, "highest_hop": 2, "migration_barrier_eV": {"r²SCAN": 1.69, "PBEsol": 1.58, "RPBE": 1.55}}, "lowest_route_along_[1-45]": {"hops_in_a_repeat": 19, "repeat_A": {"[-111]": 0.91, "[1-45]": 6.81}, "highest_hop": 4, "migration_barrier_eV": {"r²SCAN": 2.68, "PBEsol": 2.62, "RPBE": 2.42}}}, {"defect": "S as an interstitial, or on a site beside an interstitial Mo atom", "searched": {"PET-MAD": {"starts": 225, "forms": 72, "paths": 950}, "r²SCAN": {"forms": 5, "paths": 6, "further_tops_looked_at": 15}}, "forms": [{"form": "A", "S": {"height_A": 0.56, "neighbours_A": {"Mo": [2.29, 2.31, 2.37, 2.44, 2.44, 2.47]}, "next_atom_beyond_those_A": 2.9, "Voronoi_volume_A3": 13.7, "from_the_nearest_Mo_site_A": 1.93, "Bader_charge_e": -1.21}, "over_the_lowest_form_eV": {"r²SCAN": 0.0}}, {"form": "B", "S": {"height_A": 0.48, "neighbours_A": {"Mo": [2.44, 2.52, 2.53, 2.57, 2.59, 2.7, 2.79, 2.89, 2.91]}, "next_atom_beyond_those_A": 3.1, "Voronoi_volume_A3": 14.8, "from_the_nearest_Mo_site_A": 0.33, "Bader_charge_e": -1.13}, "Mo_atom_farthest_off_a_site": {"height_A": 0.45, "neighbours_A": {"Mo": [2.29, 2.48, 2.55, 2.6, 2.71, 2.75, 2.84], "S": [2.59]}, "next_atom_beyond_those_A": 3.09, "Voronoi_volume_A3": 14.6, "from_the_nearest_Mo_site_A": 1.59}, "S_to_that_A": 2.59, "host_atoms_well_off_their_sites": 1, "over_the_lowest_form_eV": {"r²SCAN": 2.46}}, {"form": "C", "S": {"height_A": 0.56, "neighbours_A": {"Mo": [2.31, 2.32, 2.37, 2.41, 2.48, 2.51]}, "next_atom_beyond_those_A": 3.09, "Voronoi_volume_A3": 15.4, "from_the_nearest_Mo_site_A": 1.86, "Bader_charge_e": -1.11}, "host_atoms_well_off_their_sites": 1, "over_the_lowest_form_eV": {"r²SCAN": 2.94}}], "lowest_form_over_the_lowest_state_of_S_here_eV": {"r²SCAN": 0.0, "PBEsol": 0.0, "RPBE": 0.0}, "main_hops": [{"hop": 1, "between_forms": ["A", "A"], "atoms_that_move_A": [["S", 2.73]], "S_at_the_top": {"height_A": 0.65, "neighbours_A": {"Mo": [2.22, 2.24, 2.4, 2.56, 2.58]}, "next_atom_beyond_those_A": 2.85, "Voronoi_volume_A3": 14.1, "Bader_charge_e": -1.16}, "top_over_its_two_ends_eV": {"r²SCAN": [0.61, 0.61]}, "top_over_the_lowest_form_eV": {"r²SCAN": 0.61}}, {"hop": 2, "between_forms": ["C", "A"], "atoms_that_move_A": [["Mo", 2.66], ["S", 1.68]], "S_at_the_top": {"height_A": 0.67, "neighbours_A": {"Mo": [2.27, 2.39, 2.42, 2.5, 2.51, 2.55, 2.61]}, "next_atom_beyond_those_A": 3.02, "Voronoi_volume_A3": 13.9, "Bader_charge_e": -1.22}, "top_over_its_two_ends_eV": {"r²SCAN": [0.13, 3.08]}, "top_over_the_lowest_form_eV": {"r²SCAN": 3.08}}, {"hop": 3, "between_forms": ["B", "C"], "atoms_that_move_A": [["S", 1.63]], "S_at_the_top": {"height_A": 0.21, "neighbours_A": {"Mo": [2.35, 2.37, 2.37, 2.39, 2.4]}, "next_atom_beyond_those_A": 2.87, "Voronoi_volume_A3": 15.8, "Bader_charge_e": -1.07}, "top_over_its_two_ends_eV": {"r²SCAN": [0.67, 0.19]}, "top_over_the_lowest_form_eV": {"r²SCAN": 3.13}}], "lowest_route_along_[-111]": {"hops_in_a_repeat": 1, "repeat_A": {"[-111]": 2.73, "[1-45]": 0.0}, "highest_hop": 1, "migration_barrier_eV": {"r²SCAN": 0.61, "PBEsol": 0.61, "RPBE": 0.58}}, "lowest_route_along_[1-45]": {"hops_in_a_repeat": 5, "repeat_A": {"[-111]": 3.64, "[1-45]": 6.81}, "highest_hop": 3, "migration_barrier_eV": {"r²SCAN": 3.13, "PBEsol": 3.12, "RPBE": 2.92}}}], "result": {"in the perfect crystal": {"carried_in_r²SCAN_by": "S as an interstitial, or on a site beside an interstitial Mo atom", "activation_energy_eV": {"r²SCAN": 2.89, "PBEsol": 3.12, "RPBE": 2.75}}, "along [-111]": {"carried_in_r²SCAN_by": "S as an interstitial, or on a site beside an interstitial Mo atom", "activation_energy_eV": {"r²SCAN": 0.61, "PBEsol": 0.61, "RPBE": 0.58}}, "along [1-45]": {"carried_in_r²SCAN_by": "S as an interstitial, or on a site beside an interstitial Mo atom", "activation_energy_eV": {"r²SCAN": 3.13, "PBEsol": 3.12, "RPBE": 2.92}}, "segregation_energy_eV_negative_if_bound": {"r²SCAN": -2.47, "PBEsol": -2.16, "RPBE": -2.19}, "easiest_top_over_the_lowest_state_in_the_perfect_crystal_eV": {"r²SCAN": -1.85, "PBEsol": -1.55, "RPBE": -1.61}, "easiest_direction_less_the_perfect_crystal_eV": {"r²SCAN": -2.28, "PBEsol": -2.5, "RPBE": -2.17}, "agreement": "The methods agree on the sign. In r²SCAN, PBEsol and RPBE the activation energy is lower along the boundary. They span 0.33 eV, or 13% of the largest.", "with_the_segregation_energy_counted": {"about": "That difference plus the segregation energy is the change in the activation energy of the flux of S, while it's dilute and in equilibrium with the perfect crystal. A strongly bound one soon fills its sites, and then gains less.", "easiest_direction_less_the_perfect_crystal_eV": {"r²SCAN": -4.75, "PBEsol": -4.67, "RPBE": -4.36}, "agreement": "The methods agree on the sign. In r²SCAN, PBEsol and RPBE that flux has a lower activation energy along the boundary. They span 0.39 eV, or 8% of the largest."}, "log10_rates": {"about": "The common logarithm of (kT/h) exp(−E/kT), per second, with that activation energy as E. The prefactor is assumed, and entropies and correlation are left out, so it may be off by a few powers of ten.", "at_100_C": {"easiest direction": {"r²SCAN": 4.7, "PBEsol": 4.7, "RPBE": 5.1, "spread": 0.4}, "perfect crystal": {"r²SCAN": -26.1, "PBEsol": -29.2, "RPBE": -24.3, "spread": 4.9}}, "at_400_C": {"easiest direction": {"r²SCAN": 8.6, "PBEsol": 8.6, "RPBE": 8.8, "spread": 0.2}, "perfect crystal": {"r²SCAN": -8.5, "PBEsol": -10.2, "RPBE": -7.4, "spread": 2.8}}}}, "structures": {"of": "S as an interstitial, or on a site beside an interstitial Mo atom, at the boundary, relaxed in r²SCAN", "cell_A": [[7.2764, 6.8065, 0.0], [-6.3669, 6.8065, 0.0], [0.0, 0.0, 25.7458]], "boundary_at_z_A": 12.87, "symbols": "Mo Mo Mo Mo Mo Mo Mo Mo Mo Mo Mo Mo Mo Mo Mo Mo Mo Mo Mo Mo Mo Mo Mo Mo Mo Mo Mo Mo Mo Mo Mo Mo Mo Mo Mo Mo Mo Mo Mo Mo Mo Mo Mo Mo Mo Mo Mo Mo Mo Mo Mo Mo Mo Mo Mo Mo Mo Mo Mo Mo Mo Mo Mo Mo Mo Mo Mo Mo Mo Mo Mo Mo Mo Mo Mo Mo Mo Mo Mo Mo Mo Mo Mo Mo Mo Mo Mo Mo Mo Mo Mo Mo Mo Mo Mo Mo Mo Mo Mo Mo Mo Mo Mo Mo Mo Mo Mo Mo Mo Mo Mo Mo Mo Mo Mo Mo Mo Mo Mo Mo Mo Mo Mo Mo Mo Mo Mo Mo Mo Mo Mo Mo Mo Mo Mo Mo Mo Mo Mo Mo Mo Mo Mo Mo Mo Mo Mo Mo Mo Mo S", "lowest_form_A": [[-1.8, 7.96, 0.54], [-2.78, 10.48, 0.94], [-3.6, 8.12, 23.96], [-3.68, 12.5, 25.0], [1.83, 1.16, 0.54], [0.86, 3.67, 0.94], [0.04, 1.31, 23.96], [-0.04, 5.7, 25.0], [0.92, 7.96, 0.54], [-0.05, 10.48, 0.94], [-0.87, 8.12, 23.96], [-0.95, 12.5, 25.0], [3.65, 7.96, 0.54], [2.68, 10.48, 0.94], [1.86, 8.12, 23.96], [1.78, 12.5, 25.0], [6.38, 7.96, 0.54], [5.41, 10.48, 0.94], [4.58, 8.12, 23.96], [4.51, 12.5, 25.0], [-3.64, 12.81, 2.03], [-3.65, 8.5, 2.88], [-1.81, 10.89, 3.62], [-2.74, 13.33, 4.51], [-2.73, 8.96, 5.34], [-3.63, 11.39, 6.15], [-3.63, 7.02, 7.02], [-1.78, 9.44, 7.82], [-2.7, 11.89, 8.63], [-2.7, 7.49, 9.52], [-3.54, 9.89, 10.17], [-1.83, 12.34, 11.05], [-1.75, 7.95, 12.08], [-3.68, 12.48, 13.46], [-2.65, 9.93, 14.08], [-1.83, 7.58, 14.95], [-1.83, 11.92, 15.81], [-3.67, 9.52, 16.58], [-2.74, 7.09, 17.45], [-2.73, 11.45, 18.28], [-1.83, 9.04, 19.1], [-1.83, 13.4, 19.95], [-3.64, 10.97, 20.82], [-2.73, 8.56, 21.59], [-2.74, 12.9, 22.45], [-1.83, 10.53, 23.42], [-0.0, 6.0, 2.03], [-0.01, 1.69, 2.89], [1.82, 4.08, 3.61], [0.9, 6.52, 4.51], [0.9, 2.15, 5.34], [0.0, 4.58, 6.16], [-0.0, 0.22, 7.03], [1.82, 2.64, 7.83], [0.91, 5.07, 8.63], [0.93, 0.72, 9.54], [0.01, 3.1, 10.48], [1.8, 5.59, 11.01], [1.88, 1.13, 12.14], [-0.06, 5.68, 13.42], [0.77, 3.13, 14.08], [1.77, 0.78, 14.96], [1.79, 5.13, 15.84], [-0.06, 2.71, 16.59], [0.89, 0.28, 17.44], [0.9, 4.65, 18.29], [1.8, 2.23, 19.1], [1.81, 6.59, 19.95], [-0.01, 4.17, 20.82], [0.9, 1.76, 21.59], [0.9, 6.1, 22.45], [1.81, 3.72, 23.42], [-0.91, 12.81, 2.03], [-0.92, 8.5, 2.88], [0.92, 10.89, 3.62], [-0.01, 13.33, 4.52], [0.0, 8.97, 5.34], [-0.9, 11.39, 6.16], [-0.91, 7.02, 7.01], [0.92, 9.45, 7.88], [0.02, 11.87, 8.67], [0.02, 7.54, 9.53], [-0.84, 9.91, 10.46], [0.89, 12.34, 11.08], [0.96, 7.95, 12.14], [-0.95, 12.45, 13.4], [0.01, 9.94, 13.85], [0.88, 7.6, 14.94], [0.89, 11.91, 15.79], [-0.92, 9.52, 16.58], [-0.01, 7.09, 17.45], [-0.01, 11.45, 18.28], [0.9, 9.04, 19.1], [0.9, 13.4, 19.95], [-0.91, 10.97, 20.82], [-0.01, 8.56, 21.59], [-0.01, 12.9, 22.45], [0.9, 10.53, 23.42], [1.82, 12.81, 2.03], [1.81, 8.5, 2.88], [3.64, 10.89, 3.62], [2.72, 13.32, 4.52], [2.72, 8.97, 5.35], [1.83, 11.38, 6.17], [1.82, 7.03, 7.02], [3.64, 9.46, 7.91], [2.74, 11.86, 8.68], [2.74, 7.55, 9.54], [1.85, 9.91, 10.52], [3.61, 12.32, 11.08], [3.69, 7.93, 12.14], [1.78, 12.45, 13.42], [2.72, 9.95, 13.86], [3.6, 7.62, 14.94], [3.62, 11.92, 15.79], [1.79, 9.53, 16.54], [2.72, 7.09, 17.44], [2.72, 11.45, 18.27], [3.62, 9.04, 19.09], [3.63, 13.4, 19.95], [1.82, 10.97, 20.81], [2.72, 8.56, 21.59], [2.72, 12.9, 22.45], [3.62, 10.53, 23.42], [4.54, 12.81, 2.03], [4.54, 8.5, 2.89], [6.37, 10.89, 3.62], [5.44, 13.33, 4.52], [5.45, 8.96, 5.36], [4.55, 11.38, 6.17], [4.56, 7.03, 7.02], [6.37, 9.46, 7.91], [5.47, 11.86, 8.68], [5.47, 7.52, 9.57], [4.58, 9.9, 10.53], [6.34, 12.34, 11.07], [6.42, 7.94, 12.15], [4.51, 12.48, 13.41], [5.42, 9.95, 13.87], [6.32, 7.58, 14.95], [6.33, 11.93, 15.82], [4.51, 9.53, 16.54], [5.44, 7.08, 17.44], [5.44, 11.46, 18.28], [6.34, 9.03, 19.09], [6.36, 13.4, 19.95], [4.54, 10.97, 20.82], [5.45, 8.56, 21.59], [5.45, 12.9, 22.45], [6.35, 10.53, 23.42], [2.2, 3.58, 12.32]], "top_of_the_easiest_route_A": [[-1.8, 7.96, 0.54], [-2.78, 10.48, 0.94], [-3.6, 8.12, 23.96], [-3.68, 12.5, 25.0], [1.83, 1.16, 0.54], [0.86, 3.67, 0.94], [0.04, 1.31, 23.96], [-0.04, 5.7, 25.0], [0.92, 7.96, 0.54], [-0.05, 10.48, 0.94], [-0.87, 8.12, 23.96], [-0.95, 12.5, 25.0], [3.65, 7.96, 0.54], [2.68, 10.48, 0.94], [1.86, 8.12, 23.96], [1.78, 12.5, 25.0], [6.38, 7.96, 0.54], [5.41, 10.48, 0.94], [4.58, 8.12, 23.96], [4.51, 12.5, 25.0], [-3.66, 12.81, 2.03], [-3.66, 8.5, 2.88], [-1.83, 10.89, 3.61], [-2.77, 13.32, 4.51], [-2.76, 8.96, 5.34], [-3.66, 11.38, 6.15], [-3.67, 7.02, 7.01], [-1.84, 9.45, 7.88], [-2.75, 11.87, 8.67], [-2.74, 7.52, 9.53], [-3.6, 9.9, 10.42], [-1.86, 12.34, 11.08], [-1.82, 7.95, 12.14], [-3.64, 12.43, 13.42], [-2.65, 9.93, 13.88], [-1.79, 7.61, 14.95], [-1.8, 11.92, 15.8], [-3.59, 9.52, 16.62], [-2.71, 7.1, 17.46], [-2.7, 11.46, 18.29], [-1.8, 9.04, 19.11], [-1.81, 13.4, 19.95], [-3.62, 10.98, 20.82], [-2.72, 8.57, 21.59], [-2.73, 12.91, 22.45], [-1.82, 10.53, 23.42], [-0.02, 6.01, 2.03], [-0.02, 1.69, 2.88], [1.8, 4.08, 3.61], [0.87, 6.52, 4.51], [0.88, 2.15, 5.33], [-0.02, 4.58, 6.14], [-0.03, 0.2, 7.01], [1.81, 2.63, 7.83], [0.89, 5.08, 8.6], [0.9, 0.69, 9.51], [-0.04, 3.07, 10.14], [1.77, 5.53, 11.02], [1.83, 1.16, 12.08], [-0.04, 5.73, 13.46], [1.0, 3.12, 14.28], [1.85, 0.77, 14.97], [1.84, 5.14, 15.83], [-0.0, 2.71, 16.63], [0.93, 0.28, 17.46], [0.93, 4.66, 18.3], [1.84, 2.24, 19.11], [1.83, 6.6, 19.95], [0.01, 4.17, 20.82], [0.92, 1.76, 21.6], [0.91, 6.1, 22.45], [1.82, 3.72, 23.43], [-0.93, 12.81, 2.03], [-0.93, 8.5, 2.88], [0.89, 10.89, 3.62], [-0.04, 13.32, 4.51], [-0.03, 8.97, 5.35], [-0.94, 11.38, 6.17], [-0.94, 7.03, 7.02], [0.87, 9.46, 7.91], [-0.02, 11.86, 8.68], [-0.03, 7.53, 9.55], [-0.92, 9.91, 10.53], [0.86, 12.35, 11.08], [0.93, 7.93, 12.13], [-0.93, 12.46, 13.41], [0.04, 9.95, 13.84], [0.93, 7.63, 14.95], [0.92, 11.92, 15.78], [-0.9, 9.54, 16.55], [0.02, 7.1, 17.45], [0.02, 11.46, 18.27], [0.92, 9.04, 19.09], [0.92, 13.4, 19.95], [-0.89, 10.98, 20.82], [0.01, 8.57, 21.59], [0.0, 12.9, 22.45], [0.9, 10.53, 23.42], [1.8, 12.81, 2.03], [1.79, 8.5, 2.88], [3.62, 10.89, 3.61], [2.69, 13.32, 4.51], [2.69, 8.96, 5.35], [1.79, 11.38, 6.17], [1.79, 7.03, 7.02], [3.59, 9.45, 7.89], [2.7, 11.86, 8.68], [2.7, 7.53, 9.54], [1.8, 9.91, 10.53], [3.59, 12.34, 11.08], [3.67, 7.93, 12.11], [1.8, 12.48, 13.4], [2.76, 9.96, 13.83], [3.64, 7.6, 14.92], [3.65, 11.93, 15.8], [1.82, 9.54, 16.53], [2.76, 7.1, 17.44], [2.75, 11.46, 18.27], [3.64, 9.04, 19.09], [3.65, 13.4, 19.95], [1.83, 10.98, 20.81], [2.74, 8.57, 21.59], [2.73, 12.9, 22.45], [3.63, 10.53, 23.42], [4.53, 12.81, 2.03], [4.52, 8.5, 2.88], [6.35, 10.89, 3.61], [5.42, 13.33, 4.51], [5.41, 8.96, 5.34], [4.51, 11.39, 6.15], [4.51, 7.01, 7.02], [6.31, 9.43, 7.78], [5.42, 11.87, 8.63], [5.43, 7.53, 9.52], [4.5, 9.9, 10.47], [6.29, 12.34, 11.04], [6.38, 7.97, 12.16], [4.52, 12.48, 13.42], [5.45, 9.96, 13.97], [6.37, 7.59, 14.97], [6.37, 11.94, 15.84], [4.54, 9.54, 16.53], [5.47, 7.09, 17.44], [5.47, 11.46, 18.29], [6.37, 9.04, 19.1], [6.38, 13.41, 19.95], [4.56, 10.98, 20.82], [5.46, 8.57, 21.59], [5.46, 12.9, 22.45], [6.36, 10.53, 23.42], [0.38, 3.71, 12.22]]}, "notes_on_the_results": {"doubts": ["For S in place of Mo, with one Mo vacancy, at the boundary: in this narrow cell it can travel through its periodic image, by a closed row of displaced atoms or by leaving a part of itself behind, which is no lone defect's route. Such forms, and the hops whose proposed paths do so, were set aside. "]}, "run_times": ["search for forms and paths on the learned potential PET-MAD, 36 runs (127 to 151 atoms): 2 to 2,099 s each on 8 vCPUs (AMD EPYC, AMD EPYC 9755, Intel Xeon).", "search for forms and paths on the learned potential PET-MAD, 3 runs (149 to 151 atoms): 2,787 to 5,798 s each on 16 vCPUs (AMD EPYC, Intel Xeon).", "force constants on the learned potential PET-MAD, from which DFT's optimiser starts, 27 runs (149 to 151 atoms): 33 to 370 s each on 8 vCPUs (AMD EPYC, AMD EPYC 9755, Intel Xeon).", "r²SCAN relaxations of forms, paths and saddles in the DFT code, 40 runs (149 to 151 atoms): 11 to 279 s each on one H100.", "r²SCAN single point, with a search for lower electronic states, in the DFT code, 22 runs (128 to 151 atoms): 33 to 53 s each on one H100.", "PBEsol stresses of the perfect crystal, for its lattice, in the DFT code (1 atoms): 5 s on 16 vCPUs (AMD EPYC).", "PBEsol single point, with a search for lower electronic states, in the DFT code, 13 runs (128 to 151 atoms): 20 to 29 s each on one H100.", "RPBE stresses of the perfect crystal, for its lattice, in the DFT code (1 atoms): 4 s on 16 vCPUs (AMD EPYC).", "RPBE single point, with a search for lower electronic states, in the DFT code, 13 runs (128 to 151 atoms): 16 to 40 s each on one H100.", "r²SCAN single point, with a search for lower electronic states, in the DFT code, 2 runs (128 to 150 atoms): 265 to 811 s each on 16 vCPUs (AMD EPYC).", "PBEsol single point, with a search for lower electronic states, in the DFT code, 2 runs (128 to 150 atoms): 143 to 310 s each on 16 vCPUs (AMD EPYC).", "RPBE single point, with a search for lower electronic states, in the DFT code, 2 runs (128 to 150 atoms): 108 to 314 s each on 16 vCPUs (AMD EPYC).", "r²SCAN relaxations of forms, paths and saddles in the DFT code, 3 runs (128 to 129 atoms): 614 to 1,434 s each on 8 vCPUs (AMD EPYC, AMD EPYC 9755)."]}